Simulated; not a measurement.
{"material": "amorphous SiO₂/largely crystalline HfO₂ with an oxide layer of 50% Lu and 50% Ti", "family": "dipole layers between amorphous silica and largely crystalline hafnia", "design": {"dopant": "Lu", "codopant": "Ti", "share": 50}, "added_cations_1e14_per_cm2": {"Lu": 3.63, "Ti": 3.63}, "method": "Learned potentials made this structure. NEP89 quenched the two films, and PET-MAD relaxed them, and then, with every mass set to 25 u, melted the middle of the stack at 5000 K, held it at 3200 K for 4.5 ps, cooled it to 1400 K in 9 ps and then to 100 K, and relaxed it. r²SCAN at 500 eV (PAW, Γ point, dipole correction) then relaxed it for up to 12 steps, towards 0.12 eV/Å. Atoms tagged 0 stayed where the potentials put them, and those tagged 2 moved as one body. The undoped stacks' and crystalline oxides' values were calculated beforehand in the DFT code, with the same PAW files. A threshold shift is the vacuum step of a blank, which is the same stack with a layer of HfO₂, less this stack's.", "check_against_measurements": "This method missed its check: for six elements, differences between mean shifts were 0.32 V off, where 0.25 was allowed and predicting no change gives 0.44. That supports a large change's direction, and not its size. The other quantities are unchecked. No measured shift was compared for Lu. Measured with Ti alone, in other stacks: about +0.25 V for 1 nm of its oxide (Maeng et al., Applied Physics Letters 96, 082905, 2010).", "limits": "There is no silicon channel, gate metal or fixed charge, and the layer was put at the interface by hand. The potentials have no explicit long-range electrostatics. PET-MAD's energies favour large dipoles more than r²SCAN's do, so it probably exaggerates differences between layers. The slab's free faces can set its gap. The melt's height is fixed by an assumed volume for each oxide, which the added thickness mostly repeats.", "note": "This is one small glass. Its step scatters from glass to glass by 0.6 to 1.2 V, depending on the layer, so only the mean of many is a prediction. A state's shares are as the DFT code divides it among the atoms, and another division would give other shares.", "zero_of_the_shifts": "The blank only adds HfO₂ to HfO₂, which should shift nothing, yet its vacuum step lies 0.26 ± 0.05 V from that of the stack with no layer, for an unknown cause. So the zero of these shifts is unsure by about that much, and those from the blank were mostly more negative than the measured ones. This layer's mean shift is negative from the blank and positive from the stack with no layer, so the calculation doesn't show which way it moves a threshold.", "threshold_shift_of_all_cells_V": {"mean": -0.128, "standard_error": 0.069, "cells": 127, "mean_from_the_stack_with_no_layer": 0.135}, "r2SCAN": {"vacuum_step_hafnia_less_silica_eV": -1.1, "slab_gap_eV": 3.529, "highest_filled_state_shares": {"O": 0.91, "Si": 0.03, "Hf": 0.0, "Ti": 0.0, "Lu": 0.05}, "lowest_empty_state_shares": {"O": 0.2, "Si": 0.01, "Hf": 0.01, "Ti": 0.78, "Lu": 0.01}, "threshold_shift_V": -0.58, "largest_force_left_eV_per_angstrom": 0.117, "dopants": {"Lu": {"effective_coordination_number": 4.49, "oxygen_bond_angstrom": 2.163, "share_of_its_oxygens_on_Si": 0.39, "share_of_its_oxygens_on_Hf": 0.44}, "Ti": {"effective_coordination_number": 4.15, "oxygen_bond_angstrom": 1.855, "share_of_its_oxygens_on_Si": 0.47, "share_of_its_oxygens_on_Hf": 0.29}}, "Si_O_Si_bridges": 41, "oxygens_on_one_Si": 14, "O_O_bonds": 0}, "structure_from_the_learned_potentials": {"cell_angstrom": [10.5, 10.5, 29.0], "elements": "O O Si O O Si O Si Si O O O Si O O O O O O O O O O Si O O O O O Si Si O Si Si O O O O Si O O O O Si Si O Si Si Si O O Si Si O Si O O O Si O O O Si O Si O O Si O O O Si O O Hf O O O Hf O Hf O O O O O O Hf O O Hf O O O O O Hf O Hf O Hf O Hf O Hf Hf O Hf Hf Hf O Hf O O Hf O O Hf O Hf O Hf O O O O O O O O Hf Hf O Hf O O O O Hf O Hf O O O O O O Ti Ti Lu O O O O Ti O O O O Lu Lu Ti O O O Lu", "tags": "1011100100000111101111000110011001011110001000101000001011010010000110101212212112111221121111211222112222122221212121221122122111121112222112121111111111111111111111", "positions_angstrom": [[6.979, 8.32, 11.538], [4.267, 9.809, 8.852], [3.781, 9.916, 12.072], [3.583, 8.296, 12.082], [5.861, 4.86, 12.917], [1.011, 0.326, 6.805], [6.202, 9.382, 6.932], [8.7, 0.487, 11.867], [4.406, 6.244, 7.274], [1.91, 1.123, 5.703], [3.037, 5.492, 7.664], [6.726, 3.792, 5.244], [10.164, 8.204, 6.692], [0.911, 6.127, 10.204], [10.063, 1.266, 12.295], [8.204, 6.374, 12.892], [8.158, 3.991, 11.689], [7.624, 4.59, 7.662], [2.115, 8.356, 9.887], [7.986, 10.14, 13.072], [4.236, 2.464, 14.416], [2.933, 0.087, 10.823], [8.337, 10.475, 7.922], [10.288, 6.881, 9.234], [7.386, 8.302, 8.971], [1.969, 3.886, 9.404], [1.818, 2.323, 13.502], [5.408, 3.419, 7.526], [9.9, 5.67, 8.228], [0.381, 2.61, 12.801], [6.536, 9.337, 12.743], [10.489, 1.35, 7.51], [3.357, 1.663, 6.23], [7.474, 4.956, 12.899], [8.288, 2.269, 6.59], [10.1, 5.889, 14.967], [9.629, 3.752, 16.368], [5.362, 10.266, 12.072], [8.113, 8.454, 10.412], [9.252, 4.658, 5.74], [2.946, 2.609, 7.511], [0.332, 9.541, 6.079], [2.676, 5.316, 11.674], [2.288, 4.052, 7.839], [7.985, 3.82, 6.272], [8.599, 2.178, 9.226], [7.768, 2.878, 10.533], [4.647, 9.438, 7.311], [2.721, 9.778, 9.391], [0.233, 6.815, 6.057], [1.908, 10.267, 8.029], [6.268, 4.406, 8.515], [8.918, 1.454, 7.829], [4.84, 5.424, 5.908], [1.521, 4.662, 10.719], [10.433, 8.205, 8.306], [7.803, 4.522, 14.552], [6.462, 3.629, 9.898], [7.622, 9.087, 7.586], [9.209, 7.257, 10.378], [4.16, 0.255, 6.458], [5.475, 5.844, 8.482], [9.443, 4.423, 14.961], [4.175, 7.852, 7.064], [10.364, 5.351, 6.695], [8.543, 8.26, 6.533], [1.026, 4.237, 6.838], [0.901, 9.375, 16.236], [6.088, 8.741, 14.129], [4.233, 2.712, 5.314], [7.553, 1.534, 11.398], [5.255, 3.833, 5.929], [8.062, 7.617, 19.367], [6.625, 0.682, 23.696], [6.902, 2.374, 19.621], [6.628, 4.181, 23.706], [1.374, 0.679, 23.696], [8.041, 4.17, 19.838], [2.67, 9.422, 23.327], [8.295, 9.625, 17.843], [6.985, 5.877, 19.629], [9.395, 2.429, 21.937], [5.497, 0.652, 20.053], [1.376, 0.286, 15.602], [4.089, 0.778, 16.274], [9.067, 7.681, 23.748], [6.673, 5.928, 21.744], [4.298, 4.153, 18.321], [3.104, 2.48, 18.11], [6.67, 9.431, 21.739], [1.451, 6.033, 19.558], [0.202, 0.498, 20.104], [2.757, 4.377, 19.69], [5.592, 7.74, 20.094], [6.674, 2.438, 21.742], [8.031, 5.623, 17.709], [9.5, 4.09, 18.301], [1.422, 5.925, 21.744], [2.672, 2.425, 23.33], [6.626, 7.682, 23.697], [6.986, 9.411, 19.602], [9.998, 8.692, 15.752], [7.921, 9.428, 23.322], [4.142, 9.424, 21.937], [0.008, 0.679, 22.222], [7.922, 2.427, 23.326], [5.638, 9.433, 18.058], [7.922, 5.928, 23.329], [2.671, 5.923, 23.332], [0.007, 7.678, 22.223], [3.815, 7.675, 23.754], [4.129, 0.672, 18.436], [3.82, 4.174, 23.756], [5.497, 4.075, 20.006], [5.256, 7.676, 22.226], [0.331, 7.765, 20.104], [4.144, 5.926, 21.943], [9.501, 0.719, 18.506], [1.374, 7.675, 23.699], [0.011, 4.179, 22.227], [3.131, 9.393, 18.189], [1.638, 9.368, 19.654], [9.066, 0.676, 23.747], [9.393, 9.429, 21.931], [7.682, 7.607, 16.124], [3.814, 0.67, 23.75], [1.424, 2.435, 21.743], [2.825, 7.563, 19.818], [0.269, 4.234, 20.046], [0.302, 2.355, 18.267], [4.331, 7.731, 18.467], [5.261, 4.178, 22.23], [0.495, 9.614, 17.855], [1.714, 2.554, 19.635], [0.026, 6.054, 18.081], [4.147, 2.428, 21.943], [1.42, 9.426, 21.74], [9.07, 4.176, 23.75], [5.256, 0.676, 22.224], [8.052, 0.618, 19.958], [9.09, 7.557, 17.525], [1.377, 4.178, 23.704], [8.298, 2.321, 18.154], [9.394, 5.928, 21.94], [6.708, 1.113, 15.643], [5.571, 2.272, 18.03], [4.753, 7.452, 16.312], [3.082, 6.767, 15.95], [5.36, 2.16, 15.96], [6.545, 9.477, 16.036], [5.153, 4.11, 16.36], [3.16, 5.666, 14.594], [2.979, 6.014, 17.693], [8.942, 9.854, 10.705], [2.14, 7.354, 11.502], [0.625, 3.607, 11.521], [2.704, 0.714, 19.883], [0.843, 7.737, 12.576], [3.18, 10.424, 13.493], [9.64, 7.521, 13.862], [3.917, 4.288, 13.298], [2.804, 1.14, 14.689], [9.985, 3.428, 13.821], [1.977, 8.196, 15.927], [5.53, 5.952, 18.241], [6.472, 5.814, 16.149]]}, "structure_after_r2SCAN": {"cell_angstrom": [10.5, 10.5, 29.0], "elements": "O O Si O O Si O Si Si O O O Si O O O O O O O O O O Si O O O O O Si Si O Si Si O O O O Si O O O O Si Si O Si Si Si O O Si Si O Si O O O Si O O O Si O Si O O Si O O O Si O O Hf O O O Hf O Hf O O O O O O Hf O O Hf O O O O O Hf O Hf O Hf O Hf O Hf Hf O Hf Hf Hf O Hf O O Hf O O Hf O Hf O Hf O O O O O O O O Hf Hf O Hf O O O O Hf O Hf O O O O O O Ti Ti Lu O O O O Ti O O O O Lu Lu Ti O O O Lu", "tags": "1011100100000111101111000110011001011110001000101000001011010010000110101212212112111221121111211222112222122221212121221122122111121112222112121111111111111111111111", "positions_angstrom": [[6.96, 8.34, 11.499], [4.267, 9.809, 8.852], [3.837, 9.877, 11.999], [3.726, 8.255, 11.937], [5.891, 4.799, 12.84], [1.011, 0.326, 6.805], [6.202, 9.382, 6.932], [8.769, 0.466, 11.806], [4.406, 6.244, 7.274], [1.91, 1.123, 5.703], [3.037, 5.492, 7.664], [6.726, 3.792, 5.244], [10.164, 8.204, 6.692], [0.91, 6.108, 10.186], [10.22, 1.133, 12.098], [8.129, 6.423, 12.836], [8.218, 4.06, 11.583], [7.624, 4.59, 7.662], [2.158, 8.302, 9.806], [8.04, 10.133, 13.015], [4.327, 2.34, 14.246], [2.925, 0.06, 10.803], [8.337, 10.475, 7.922], [10.288, 6.881, 9.234], [7.386, 8.302, 8.971], [1.946, 3.851, 9.391], [1.932, 2.275, 13.349], [5.408, 3.419, 7.526], [9.9, 5.67, 8.228], [0.461, 2.478, 12.694], [6.564, 9.375, 12.694], [10.489, 1.35, 7.51], [3.357, 1.663, 6.23], [7.494, 4.964, 12.802], [8.288, 2.269, 6.59], [10.325, 5.63, 14.479], [9.735, 3.774, 16.213], [5.398, 10.321, 12.015], [8.114, 8.444, 10.399], [9.252, 4.658, 5.74], [2.946, 2.609, 7.511], [0.332, 9.541, 6.079], [2.727, 5.278, 11.578], [2.288, 4.052, 7.839], [7.985, 3.82, 6.272], [8.599, 2.178, 9.226], [7.792, 2.888, 10.513], [4.647, 9.438, 7.311], [2.721, 9.756, 9.372], [0.233, 6.815, 6.057], [1.908, 10.267, 8.029], [6.268, 4.406, 8.515], [8.918, 1.454, 7.829], [4.84, 5.424, 5.908], [1.509, 4.649, 10.696], [10.433, 8.205, 8.306], [7.901, 4.453, 14.393], [6.454, 3.596, 9.883], [7.622, 9.087, 7.586], [9.21, 7.246, 10.381], [4.16, 0.255, 6.458], [5.475, 5.844, 8.482], [9.54, 4.257, 14.736], [4.175, 7.852, 7.064], [10.364, 5.351, 6.695], [8.543, 8.26, 6.533], [1.026, 4.237, 6.838], [0.997, 9.281, 16.076], [6.096, 8.783, 14.071], [4.233, 2.712, 5.314], [7.64, 1.576, 11.436], [5.255, 3.833, 5.929], [8.143, 7.551, 19.22], [6.728, 0.599, 23.504], [7.002, 2.305, 19.438], [6.731, 4.098, 23.514], [1.476, 0.597, 23.504], [8.133, 4.092, 19.683], [2.772, 9.339, 23.135], [8.407, 9.558, 17.67], [7.063, 5.792, 19.451], [9.498, 2.347, 21.745], [5.607, 0.553, 19.857], [1.43, 0.22, 15.473], [4.17, 0.723, 16.11], [9.169, 7.599, 23.556], [6.776, 5.845, 21.552], [4.382, 4.075, 18.149], [3.191, 2.403, 17.922], [6.772, 9.349, 21.547], [1.562, 5.951, 19.361], [0.316, 0.43, 19.912], [2.861, 4.288, 19.52], [5.676, 7.674, 19.896], [6.777, 2.355, 21.55], [8.116, 5.555, 17.575], [9.584, 4.021, 18.14], [1.524, 5.843, 21.552], [2.774, 2.343, 23.138], [6.728, 7.6, 23.506], [7.074, 9.348, 19.427], [10.111, 8.568, 15.582], [8.024, 9.345, 23.131], [4.244, 9.341, 21.745], [0.11, 0.597, 22.031], [8.025, 2.345, 23.135], [5.748, 9.348, 17.848], [8.025, 5.846, 23.137], [2.773, 5.84, 23.14], [0.11, 7.596, 22.031], [3.918, 7.593, 23.562], [4.227, 0.597, 18.257], [3.922, 4.091, 23.564], [5.595, 3.998, 19.823], [5.359, 7.593, 22.034], [0.429, 7.688, 19.901], [4.247, 5.843, 21.752], [9.604, 0.656, 18.334], [1.476, 7.592, 23.507], [0.113, 4.096, 22.035], [3.236, 9.319, 18.017], [1.746, 9.286, 19.472], [9.169, 0.593, 23.556], [9.496, 9.347, 21.739], [7.812, 7.517, 15.97], [3.917, 0.588, 23.558], [1.527, 2.353, 21.551], [2.929, 7.481, 19.632], [0.37, 4.163, 19.848], [0.398, 2.28, 18.072], [4.42, 7.652, 18.269], [5.364, 4.095, 22.038], [0.588, 9.515, 17.684], [1.809, 2.467, 19.441], [0.128, 5.999, 17.885], [4.249, 2.345, 21.751], [1.523, 9.344, 21.548], [9.172, 4.094, 23.558], [5.358, 0.593, 22.032], [8.158, 0.551, 19.778], [9.187, 7.47, 17.424], [1.48, 4.096, 23.513], [8.394, 2.258, 17.975], [9.497, 5.846, 21.748], [6.835, 1.101, 15.498], [5.661, 2.205, 17.859], [4.819, 7.282, 16.124], [3.146, 6.645, 15.788], [5.452, 2.108, 15.789], [6.779, 9.471, 15.916], [5.234, 4.03, 16.168], [3.166, 5.514, 14.458], [3.045, 5.918, 17.539], [8.94, 9.843, 10.632], [2.264, 7.306, 11.414], [0.607, 3.62, 11.522], [2.813, 0.641, 19.698], [0.976, 7.745, 12.469], [3.2, 10.3, 13.427], [9.752, 7.404, 13.712], [3.943, 4.156, 13.162], [2.885, 1.062, 14.591], [9.942, 3.04, 13.766], [2.101, 8.133, 15.784], [5.613, 5.862, 18.063], [6.557, 5.753, 15.965]]}, "run_times": ["melt and quench of 2 cells with the learned potential PET-MAD, 64 runs (166 atoms): 2,174 to 5,168 s each on 4 vCPUs (AMD EPYC, Intel Xeon).", "r²SCAN relaxation, 128 runs (166 atoms): 127 to 1,199 s each on 16 vCPUs (AMD EPYC, Intel Xeon).", "HSE06 single point, 3 runs (166 atoms): 508 to 997 s each on 16 vCPUs (AMD EPYC, Intel Xeon)."]}